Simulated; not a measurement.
{"formula": "Ti4Mo2Zn3C3", "space_group": "C2/c", "property": "Bader charges", "method": {"name": "r²SCAN, with Bader's analysis of the density", "program": "our DFT code", "known_error": "In our tests on over 100 crystals, our DFT code's and VASP's mean charges of an element differed by 0.01 e in the median, and by about 0.3 e at most, in perchlorates, where our DFT code's match a calculation with all the electrons."}, "notes": ["A Bader charge is not an oxidation state: in a salt it's usually smaller, and in an alloy it also counts how the atoms share the space.", "Our own script averages the atoms' charges, and gives any maximum of the density on a bond between two like atoms of a non-metal or metalloid to those atoms.", "Electrons between the atoms, as in an electride, count as an atom's unless the density has a maximum there."], "structure": {"cell": {"a": 9.126, "b": 5.284, "c": 13.714, "beta": 102.73}, "sites": [["Ti", "8f", 0.1127, 0.079, 0.0897], ["Ti", "8f", 0.2184, 0.0858, 0.4102], ["Mo", "8f", 0.0595, 0.4147, 0.9206], ["Zn", "4e", 0, 0.8784, 0.25], ["Zn", "8f", 0.1479, 0.4346, 0.2489], ["C", "4c", 0.25, 0.25, 0], ["C", "8f", 0.0848, 0.2451, 0.5001]], "relaxed_in": "r²SCAN", "starting_structure": "a calculated one from the Open Quantum Materials Database"}, "values": {"mean_charges_e": {"Ti": 1.5, "Mo": 0.76, "Zn": -0.67, "C": -1.83}, "mean_basin_volumes_Å3": {"Ti": 10.0, "Mo": 14.8, "Zn": 19.2, "C": 11.4}}, "ground_state": {"method": "r²SCAN", "program": "our DFT code", "energy_above_hull_meV_per_atom": 103, "magnetic_order": "none"}, "run_times": {"this_property": ["Our DFT code, r²SCAN single point with Bader charges (24 atoms, 300 k-points): 67 s on 16 vCPUs (Intel Xeon)."]}}